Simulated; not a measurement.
{"formula": "LaY2Ni9", "space_group": "R-3m", "property": "surface energy and work function", "of": {"face": "(0 0 0 1)", "terminations": ["3 Ni, with Y at 1.38 Å beneath it as cut", "LaNi2, with 3 Ni at 2.00 Å beneath it as cut"]}, "method": {"name": "r²SCAN on a slab", "program": "dft", "known_error": "In our r²SCAN tests on four faces of Fe and Ni, work functions were 0.25 to 1.0 eV too low, and Fe's mean surface energy matched measurement; other magnets' are untested."}, "notes": ["The slab was started in the crystal's magnetic order, and no other was tried at the face.", "The surface stress is rough: in our test on one face of a metal, it went from 0.8 to 1.9 N/m with the mesh and the thickness.", "The slab's two sides differ, so its energy and stress are their means, and any pair of numbers is in the order of the terminations.", "The slab is bare and stoichiometric. A learned potential (PET-OMat) chose its cut and starting positions, from which r²SCAN relaxed it, with its middle held. A reconstruction may have been missed, and no other thickness was tried."], "caution": "The crystal's structure or ground state is in some doubt; see the notes after the results.", "values": {"mean_surface_energy_J_per_m2": 1.66, "work_function_eV": [4.58, 3.15], "mean_tensile_surface_stress_averaged_over_directions_N_per_m": 1.8, "outer_atoms_move_out_from_slab_middle_A": [{"Ni": -0.13}, {"Ni": -0.11, "La": 0.32}]}, "structure": {"cell": {"a": 4.987, "c": 24.167}, "sites": [["La", "3a", 0, 0, 0], ["Y", "6c", 0, 0, 0.1398], ["Ni", "3b", 0, 0, 0.5], ["Ni", "6c", 0, 0, 0.333], ["Ni", "18h", 0.1661, 0.8339, 0.2505]], "relaxed_in": "r²SCAN", "starting_structure": "a calculated one from the Open Quantum Materials Database", "slab": {"atoms": 24, "thickness_A": 16.1, "surface_cell": {"a": 4.99, "b": 4.99, "gamma": 120.0}}}, "ground_state": {"method": "r²SCAN", "program": "dft", "energy_above_hull_meV_per_atom": 5, "magnetic_order": "ferromagnetic"}, "notes_on_the_results": {"notes": ["The cut breaks 27.9 La–Ni (3.20 Å), 27.9 Ni–Ni (2.46 to 2.47 Å) and 4.6 La–Y (3.38 Å) bonds per nm², for the two new faces together.", "Another cut of this face gives 1.71 J/m².", "The remaining notes are on the crystal's structure and ground state.", "DFT often gives a metal weak moments that the real one lacks, so this one's may not be real."]}, "run_times": {"this_property": ["The learned potential PET-OMat, first guess at the structure, which DFT may not use (12 atoms): 11 s on 4 vCPUs (AMD EPYC).", "The learned potential PET-OMat, screening and relaxations of candidate slabs, 3 runs (at most 96 atoms): from 65 s (1 face) to 3.8 min (12 faces) on 16 vCPUs (AMD EPYC), summing to 6.4 min.", "r²SCAN relaxation in a fixed cell, 5 runs (spin-polarised, cell with vacuum): from 60 s (24 atoms, 64 k-points, 4 steps) to 11 min (72 atoms, 24 k-points, 5 steps) on 16 vCPUs (Intel Xeon), summing to 30 min.", "r²SCAN single point, 10 runs (spin-polarised): from 74 s (12 atoms, 1,089 k-points) to 15 min (72 atoms, 44 k-points, cell with vacuum) on 16 vCPUs, summing to 58 min.", "Together these used 25 vCPU-hours.", "These runs were for 5 cuts of its faces together."]}}